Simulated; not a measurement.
{"formula": "ErCu3O2(SeO3)2Cl", "space_group": "Pmmn", "property": "magnetic ordering temperature, exchange couplings and magnons", "method": {"name": "r²SCAN+U (U = 3 eV on Cu) fit to collinear orders' energies, with a classical Monte Carlo", "program": "Our DFT code and UppASD 6.0.2", "known_error": "Our tests had too few crystals with such spins to give its error."}, "notes": ["These values belong to the calculated collinear order, which may well not be the real one, and another order would have others.", "The couplings are from the energies of collinear orders, with the relaxed crystal held. 14 runs were made, in cells of up to 60 atoms. The k-meshes have 12 to 24 points.", "Without a U, this fit gave KCuF₃ five times its measured temperature, so with spins on Cu its temperatures may be far too high.", "The model leaves out anisotropy, which can hold a collinear order against a small gain.", "The Curie–Weiss temperature is much rougher than an ordering temperature, and can have the wrong sign where couplings compete.", "A coupling's neighbours are the number of such pairs that an atom of its first site has, on average.", "With the same couplings, quantum spins S would have mean-field and Curie–Weiss temperatures (S + 1)/S times as large as these classical ones.", "With a U the couplings and magnons may still be too strong. Classical spins order too low, which can hide that in the temperature.", "An element's sites are numbered as they come in the structure.", "The remaining notes are on the crystal's structure and ground state.", "Er is calculated as trivalent, with its 4f electrons held in the core, so their moment and levels are left out. Its PAW file is pslibrary's, regenerated with an added f projector that was set by agreement with VASP.", "In our tests on ten oxides and oxychlorides of divalent Cu, the gap in r²SCAN with a U missed measured ones by 0.4 eV on average, and was from 1.0 too narrow to 0.4 too wide.", "r²SCAN+U can choose the wrong magnetic order, or give one to a crystal that really has none."], "caution": "The crystal's structure or ground state is in some doubt; see the notes after the results.", "values": {"curie_temperature_without_4f_moments_K": null, "mean_field_temperature_without_4f_moments_K": null, "curie_weiss_temperature_without_4f_moments_K": 61, "model_keeps_the_order": false, "magnon_bandwidth_meV": null, "mean_spins_with_what_they_induce_μB": {"Cu1": 1.0, "Cu2": 1.0}, "chief_couplings": [{"pair": "Cu2–Cu2", "distance_Å": 3.14, "neighbours": 2, "J_meV": 5.08}, {"pair": "Cu2–Cu2", "distance_Å": 4.7, "neighbours": 2, "J_meV": -0.96}, {"pair": "Cu2–Cu2", "distance_Å": 5.65, "neighbours": 2, "J_meV": -0.05}, {"pair": "Cu2–Cu2", "distance_Å": 5.65, "neighbours": 2, "J_meV": 0.01}, {"pair": "Cu1–Cu2", "distance_Å": 3.17, "neighbours": 4, "J_meV": 4.3}, {"pair": "Cu1–Cu2", "distance_Å": 5.45, "neighbours": 4, "J_meV": -0.27}, {"pair": "Cu1–Cu2", "distance_Å": 6.22, "neighbours": 4, "J_meV": -0.15}]}, "structure": {"origin_choice": 2, "cell": {"a": 6.271, "b": 9.409, "c": 6.969}, "sites": [["Er", "2a", 0.25, 0.25, 0.2634], ["Cu", "2a", 0.25, 0.25, 0.7943], ["Cu", "4c", 0, 0, 0], ["Se", "4e", 0.25, 0.5615, 0.589], ["Cl", "2b", 0.25, 0.75, 0.1417], ["O", "4e", 0.25, 0.1122, 0.9973], ["O", "4e", 0.25, 0.1194, 0.5732], ["O", "8g", 0.0377, 0.5894, 0.7378]], "relaxed_in": "r²SCAN+U (U = 3 eV on Cu)", "starting_structure": "a measured one from the Crystallography Open Database"}, "ground_state": {"method": "r²SCAN+U", "program": "our DFT code", "energy_above_hull_meV_per_atom": 0, "magnetic_order_without_4f_moments": "ferromagnetic", "kind_of_order_is_decided_in_this_method": false}, "notes_on_the_results": {"notes": ["They are fitted to E = −Σ J e·e over pairs of unit vectors, so a positive J favours parallel spins. There are 7 couplings, out to 6.2 Å, which take in those of longer bonds. The fit misses the energies by 0.01 meV per spin, where those energies span 12 meV per spin. The 4f spins of Er are left out, since those electrons are held in the core. So these results are for the other spins alone. In the real crystal the 4f spins couple to those, which can change the order, its temperature and its magnons, most where the other spins' own couplings are weak. One of the orders lies 0.40 meV per spin below the calculated order.", "All of one atom's couplings add up to: Cu1 +15.5, Cu2 +15.9 meV.", "Cooled in UppASD, the model ends in another collinear order, 0.41 meV per spin below this order. That gain is 4.9% of the cooled state's energy. In that state the Cu1–Cu2 pairs at 6.22 Å that are parallel in this order have a mean cosine of −1.00.", "In a classical Monte Carlo (UppASD) the cooled state orders at 30 K, against 64 K in mean field. Since that state isn't the collinear order that was calculated, neither of its temperatures is given as a value.", "The remaining notes are on the crystal's structure and ground state.", "The magnetic order is undecided, since the lowest states are too close to rank with confidence.", "The gap depends on the order: in r²SCAN+U and on the same k-points, another state, with opposed spins and no net moment, has a gap that is 0.09 eV wider."]}, "run_times": {"this_property": ["Our DFT code, r²SCAN+U single point, 12 runs (spin-polarised): from 17 s (60 atoms, 12 k-points) to 61 s (60 atoms, 16 k-points) on 16 vCPUs (AMD EPYC), summing to 6.8 min.", "Our DFT code, r²SCAN+U single point, 2 runs (30 atoms, 24 k-points, spin-polarised): 34 to 38 s each on 4 vCPUs (AMD EPYC).", "UppASD, classical Heisenberg Monte Carlo temperature scan with the model's ground state (6 spins and 40 couplings per cell, supercells of some thousands of spins): 37 s on 16 vCPUs (AMD EPYC).", "Together these used 2.1 vCPU-hours."]}}